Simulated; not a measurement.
{"formula": "Rb4CePu3S8", "space_group": "R-3m", "property": "relaxed structure and formation energy", "method": {"name": "r²SCAN+rVV10", "program": "dft", "known_error": "On compounds of Pa to Cm in our tests, with or without rVV10, it missed over 50 measured formation enthalpies by 0.07 to 0.08 eV per atom and 147 volumes by 2.2% on average."}, "notes": ["A learned potential took the relaxation's first steps, and DFT finished it. No distortion of lower symmetry was looked for, except any that an order of spins or orbitals brings, so the crystal may be unstable against one.", "The hull is built from a list of measured and predicted phases of these elements, in the same method. Most of those were relaxed by a learned potential and then loosely by DFT, which in a few left the potential's cell as it was.", "In our tests the cohesive energies of Th to Cm missed by up to 1 eV per atom.", "The density takes Pu's mass number as 244.", "A label such as Rb1 counts that element's sites, in the structure's order.", "The formation energy is relative to bcc Rb, fcc Ce, distorted δ-Pu (not its usual form, antiferromagnetic in r²SCAN+rVV10, unlike the real metal) and orthorhombic S₈.", "Our list of phases has no other structure of this formula, so none was compared.", "r²SCAN leaves the 4f electron of trivalent Ce at the Fermi level, which can make an insulator a metal. A partly filled 4f shell has several states in r²SCAN, and a calculation can end in one that is up to 0.1 eV per atom above the lowest.", "A partly filled 5f shell has several states in r²SCAN, and a calculation can end in one that is up to 0.1 eV per atom above the lowest, with another gap and another ranking of the magnetic orders.", "The moments on plutonium are the spins alone, without the orbital moment, which opposes the spin and is usually as large or larger. The real moments on plutonium, and their order, may be quite different, or they may vanish. With five 5f electrons plutonium's real moment is about 1 μB at most, and with six it is zero, so a larger spin here doesn't mean a larger real moment.", "Plutonium has no stable isotope, so this crystal is radioactive.", "Whether the band gap is direct is left open, since the calculated cell is nearly 4 copies of a smaller one, whose bands it folds together. r²SCAN puts the filled 5f levels of plutonium too high and the empty ones too low, so the real gap may be much wider than r²SCAN's.", "r²SCAN+rVV10 can choose the wrong magnetic order, or give one to a crystal that really has none.", "The moment on Ce is the spin alone, without the orbital moment, which opposes the spin and is usually larger."], "caution": "Some of these results are doubtful; see the notes after them.", "structure": {"cell": {"a": 8.364, "c": 22.714}, "sites": [["Rb", "3a", 0, 0, 0], ["Rb", "9e", 0.5, 0, 0], ["Ce", "3b", 0, 0, 0.5], ["Pu", "9d", 0.5, 0, 0.5], ["S", "6c", 0, 0, 0.2311], ["S", "18h", 0.1652, 0.8348, 0.1011]], "relaxed_in": "r²SCAN+rVV10", "before_relaxation": {"source": "a calculated one from the Alexandria database", "space_group": "R-3m", "cell": {"a": 8.33, "c": 22.964}, "sites": [["Rb", "3a", 0, 0, 0], ["Rb", "9e", 0.5, 0, 0], ["Ce", "3b", 0, 0, 0.5], ["Pu", "9d", 0.5, 0, 0.5], ["S", "6c", 0, 0, 0.2294], ["S", "18h", 0.1659, 0.8341, 0.1027]]}}, "values": {"formation_energy_eV_per_atom": -2.001, "energy_above_hull_meV_per_atom": 0, "cohesive_energy_eV_per_atom": 4.71, "band_gap_eV": 0.36, "density_g_per_cm3": 5.32, "volume_Å3_per_atom": 28.67, "magnetic_order": "ferromagnetic", "kind_of_order_is_decided_in_this_method": false, "net_moment_μB_per_formula_unit": 16.0, "dimensions_of_bonding": 3, "is_polar": false, "nearest_neighbours_Å": {"Pu–S": 2.82, "Ce–S": 2.86, "Rb–S": 3.32}, "neighbours": {"Rb1": "6 S at 3.32 Å [RbS₆ octahedron, angles 77 to 103°]", "Rb2": "6 S (4 at 3.34 and 2 at 3.35 Å) [RbS₆ octahedron, angles 77 to 103°]", "Ce": "6 S at 2.86 Å [CeS₆ octahedron, angles 85 to 95°]", "Pu": "6 S (2 at 2.82 and 4 at 2.83 Å) [PuS₆ octahedron, angles 85 to 95°]", "S1": "3 Pu at 2.82 Å and 3 Rb at 3.35 Å", "S2": "2 Pu at 2.83 Å, 1 Ce at 2.86 Å and 3 Rb (1 at 3.32 and 2 at 3.34 Å)"}, "lowest_mixture_of_other_formulas": [{"formula": "RbPuS2", "space_group": "R-3m", "share_of_atoms": 0.75, "formation_energy_eV_per_atom": -1.953, "structure_is_by_analogy": true}, {"formula": "RbCeS2", "space_group": "R-3m", "share_of_atoms": 0.25, "formation_energy_eV_per_atom": -2.128, "structure_is_from": "the Materials Project"}], "energy_above_that_mixture_meV_per_atom": -4}, "notes_on_the_results": {"notes": ["Through its 6 S, Ce shares edges with 6 Pu. Through its 6 S, Pu shares edges with 2 Ce and 4 Pu. That count leaves out Rb.", "The magnetic order is undecided, since the lowest states are too close to rank with confidence.", "The magnetic order is in doubt, since the runs that ranked the orders may have filled the orbitals differently.", "An earlier run with moments ended about 19 meV per atom below the ground state that is given, in a state of the electrons that the final runs didn't find again. So the crystal's energy is probably too high by about that, and the differences between its magnetic orders are in doubt.", "Its bands and formation energy have no values with spin–orbit coupling, since the further runs for that didn't find the crystal's gap again, even without the coupling. In r²SCAN+rVV10 their gaps are 0.08 eV with it and none without it, on their own k-mesh."]}, "run_times": {"relaxation_and_ground_state": ["The learned potential PET-OMat, first guess at the structure, which DFT may not use (16 atoms): 9 s on 4 vCPUs (AMD EPYC).", "r²SCAN+rVV10 single point, 4 runs (16 atoms, spin-polarised): from 68 s (3×3×3 k-mesh, light settings) to 3.2 min (25 k-points) on 4 vCPUs, summing to 7.4 min.", "r²SCAN+rVV10 single point, 11 runs (spin-polarised): from 36 s (32 atoms, 16 k-points, light settings) to 17 min (32 atoms, 49 k-points) on 16 vCPUs, summing to 32 min.", "r²SCAN+rVV10 single point (32 atoms, 256 k-points, spin-polarised): 34 min on 32 vCPUs (Intel Xeon).", "r²SCAN+rVV10 relaxation, 2 runs (16 atoms, 50 k-points, spin-polarised): 65 s (2 steps) and 2.7 min (5 steps) on 16 vCPUs.", "r²SCAN+rVV10 single point with band energies, 3 runs (16 atoms, spin-polarised): from 47 s (3×3×3 k-mesh, bands at 12 k-points) to 94 s (108 k-points, bands at 9 k-points) on 16 vCPUs (AMD EPYC), summing to 3.5 min.", "r²SCAN+rVV10+SOC single point with band energies, 2 runs (16 atoms, 3×3×3 k-mesh): 9.3 min (bands at 12 k-points) and 12 min (with a search for the band edges over many further k-points) on 16 vCPUs (AMD EPYC).", "Together these used 35 vCPU-hours."]}}